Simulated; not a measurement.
{"formula": "Cu2Ag5", "space_group": "I4/mmm", "property": "electric field gradients and quadrupole couplings", "method": {"name": "r²SCAN", "program": "dft", "known_error": "In our tests on 74 crystals, 83 quadrupole couplings of various elements lay typically 10% from the measured ones, and within 25% four times in five, though small ones can be far off."}, "notes": ["The gradients are for atoms at rest. Vzz is the tensor's principal value of largest size. A coupling is the size of eQVzz/h, for the isotope's tabulated quadrupole moment Q (Stone, IAEA, INDC(NDS)-0833, 2021). A site's number counts its element's sites in the structure's order."], "caution": "Some of these results are doubtful; see the notes after them.", "values": {"sites": {"Cu": {"Vzz_1e21_V_per_m2": 0.21, "asymmetry": 0.0, "Vzz_axis": "along c", "isotope": "63Cu", "quadrupole_coupling_size_MHz": 1.09, "highest_NQR_line_MHz": 0.545}, "Ag1": {"Vzz_1e21_V_per_m2": null}, "Ag2": {"Vzz_1e21_V_per_m2": -0.56, "asymmetry": 0.0}, "Ag3": {"Vzz_1e21_V_per_m2": null}}}, "structure": {"cell": {"a": 2.869, "c": 26.568}, "sites": [["Cu", "4e", 0, 0, 0.2761], ["Ag", "2a", 0, 0, 0], ["Ag", "4e", 0, 0, 0.1574], ["Ag", "4e", 0, 0, 0.4214]], "relaxed_in": "r²SCAN", "starting_structure": "a calculated one from the Open Quantum Materials Database"}, "ground_state": {"method": "r²SCAN", "program": "dft", "energy_above_hull_meV_per_atom": 45, "magnetic_order": "none"}, "notes_on_the_results": {"notes": ["In 10²¹ V/m², Vzz comes out as +0.04 (asymmetry 0.00) at Ag1 and under 0.005 in size at Ag3. That isn't given as a value, since it changes much with the k-points.", "At Cu, a coarser mesh of k-points changes the gradient by 13%.", "By Löwdin's projections, Cu's d orbitals hold 9.83 electrons, and dxy + dx²−y² − (dxz + dyz)/2 − dz² is −0.01, with z along the axis of Vzz. These counts move charge from anions to cations, so they compare only between sites with like neighbours, and to about 0.03 electron. A positive imbalance makes Vzz more positive, but uneven p orbitals, which aren't counted, often outweigh it.", "At Ag2, a coarser mesh of k-points may change the gradient by up to a quarter, or by 0.04 × 10²¹ V/m² where it is small."]}, "run_times": {"this_property": ["r²SCAN single point with electric field gradients (7 atoms, 3,872 k-points): 21 s on 16 vCPUs (AMD EPYC).", "r²SCAN single point with electric field gradients (7 atoms, 2,048 k-points): 37 s on 4 vCPUs (AMD EPYC).", "r²SCAN single point (7 atoms, 784 k-points): 30 s on 4 vCPUs (AMD EPYC).", "Together these used 10 vCPU-minutes."]}}